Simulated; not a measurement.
{"formula": "BaZnTeO5", "space_group": "C2/c", "property": "spin–orbit splittings at the band edges", "method": {"name": "r²SCAN with spin–orbit coupling", "program": "dft", "known_error": "In our tests on 11 semiconductors with no atom heavier than tellurium, r²SCAN's split-off energies were typically 5% under the measured ones (in Carrier and Wei, arXiv:cond-mat/0403409), while its gaps are usually too narrow, and its spin splittings have had only one test against measurement (Sakano et al., arXiv:1205.3005)."}, "notes": ["The bands, and so the gap, were made self-consistent with spin–orbit coupling, with no atom moved.", "The crystal has an inversion, which with time reversal keeps every level twofold, so no band's spins are split.", "The remaining notes are on the crystal's structure and ground state.", "The gap of an oxide of Zn, Cd, In or tetravalent Sn in r²SCAN is often half the real one."], "values": {"r²SCAN_gap_without_the_coupling_eV": 2.2, "r²SCAN_gap_with_the_coupling_eV": 2.2, "valence_top_at": "Γ", "conduction_bottom_at": "Γ", "valence_spin_splitting_meV": 0, "valence_spin_splitting_coefficient_α_eV_Å": 0, "conduction_spin_splitting_meV": 0, "conduction_spin_splitting_coefficient_α_eV_Å": 0}, "structure": {"cell": {"a": 6.968, "b": 9.608, "c": 7.46, "beta": 112.56}, "sites": [["Ba", "4e", 0, 0.337, 0.25], ["Zn", "4e", 0, 0.6939, 0.25], ["Te", "4a", 0, 0, 0], ["O", "4e", 0, 0.0599, 0.25], ["O", "8f", 0.0904, 0.1853, 0.587], ["O", "8f", 0.2153, 0.4384, 0.9203]], "relaxed_in": "r²SCAN", "starting_structure": "a calculated one from the Alexandria database"}, "ground_state": {"method": "r²SCAN", "program": "dft", "energy_above_hull_meV_per_atom": 26, "magnetic_order": "none"}, "notes_on_the_results": {"notes": ["Without the coupling, neither edge is a threefold level that lies clear of the other bands, so no split-off energy is given."]}, "run_times": {"this_property": ["r²SCAN+SOC single point with band energies (16 atoms, 45 k-points, with a search for the band edges over many further k-points): 21 s on 16 vCPUs (AMD EPYC)."]}}